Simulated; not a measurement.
{"formula": "TlHg3F7", "space_group": "C2/m", "property": "band gap", "method": {"name": "HSE06, without phonons or spin–orbit coupling, but for the values that name the coupling", "program": "dft", "known_error": "In our tests on 150 semiconductors to which it gave 1 to 4 eV, HSE06 missed the measured gap by 0.3 eV on average, and was up to about 1 eV too narrow in ionic ones."}, "notes": ["The change that spin–orbit coupling makes to the gap is from HSE06 made self-consistent with it.", "In our tests on five halides of Tl or Pb, HSE06's gap with the coupling was 0.4 to 1.0 eV narrower than the measured one.", "Coordinates of k are in the reciprocal axes of the conventional cell."], "values": {"band_gap_eV": 3.1, "gap_type": "indirect", "valence_top_at": "zone-boundary point k = (1, 0, −0.5)", "conduction_bottom_at": "Γ", "least_direct_gap_eV": 3.38, "least_direct_gap_at": "zone-boundary point k = (0, 0, 0.5)", "band_gap_with_spin_orbit_eV": 3.1, "least_direct_gap_with_spin_orbit_eV": 3.36}, "structure": {"cell": {"a": 7.613, "b": 8.373, "c": 6.202, "beta": 115}, "sites": [["Tl", "2a", 0, 0, 0], ["Hg", "2b", 0, 0.5, 0], ["Hg", "4h", 0, 0.2667, 0.5], ["F", "2c", 0, 0, 0.5], ["F", "4i", 0.3731, 0, 0.2712], ["F", "8j", 0.1608, 0.2859, 0.2449]], "relaxed_in": "r²SCAN", "starting_structure": "a calculated one from the Alexandria database"}, "ground_state": {"method": "r²SCAN", "program": "dft", "energy_above_hull_meV_per_atom": 36, "band_gap_eV": 2.29, "band_gap_with_spin_orbit_eV": 2.28, "magnetic_order": "none"}, "run_times": {"this_property": ["HSE06 single point with band energies, 2 runs (11 atoms): 9 s (3×3×3 k-mesh, bands at 3 k-points) and 16 s (48 k-points, bands at 4 k-points) on 16 vCPUs (Intel Xeon).", "HSE06+SOC single point with band energies (11 atoms, 3×3×3 k-mesh, bands at 3 k-points): 66 s on 16 vCPUs (Intel Xeon).", "Together these used 24 vCPU-minutes."]}}